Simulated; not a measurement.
{"formula": "SrMnRhO6", "space_group": "P312", "property": "magnetic ground state among collinear orders", "method": {"name": "r²SCAN", "program": "dft", "known_error": "On insulators without a U in our tests, it told rightly whether a magnet has a net moment or is an antiferromagnet in 124 of 135, missed measured ordered moments by 0.4 μB on average, and gave an order to 9 of 22 that really have none. Its competing phases and elements may have used one too. Put on one zero, their energies agreed within 0.13 meV per atom in nine of ten, but about one magnetic run in fifty ended in another state."}, "notes": ["The moments are spins alone, and a site's is that within a sphere whose radius is about 0.4 of its atom's shortest bond. That holds only a third to three quarters of a 4d or 5d ion's spin."], "caution": "Some of these results are doubtful; see the notes after them.", "structure": {"cell": {"a": 5.054, "c": 5.34}, "sites": [["Sr", "1a", 0, 0, 0], ["Mn", "1d", "1/3", "2/3", 0.5], ["Rh", "1f", "2/3", "1/3", 0.5], ["O", "6l", 0.0074, 0.3835, 0.6963]], "relaxed_in": "r²SCAN", "starting_structure": "a calculated one from the Alexandria database"}, "values": {"magnetic_order": "ferrimagnetic", "kind_of_order_is_decided_in_this_method": true, "net_moment_μB_per_formula_unit": 0.0, "site_moments_μB": {"Mn": 2.33, "Rh": -1.1, "O": -0.19}, "list_of_orders": [{"order": "the ground state's order (spins opposed in all of the Mn–Rh pairs at 2.90 Å and none of the Mn–Mn pairs at 5.45 Å)", "energy_meV_per_magnetic_atom": -175}, {"order": "spins opposed in all of the Mn–Rh pairs at 2.90 Å and all of the Mn–Mn pairs at 5.45 Å", "energy_meV_per_magnetic_atom": -175}, {"order": "spins opposed in 2/3 of the Mn–Rh pairs at 2.90 Å and all of the Mn–Mn pairs at 5.45 Å", "energy_meV_per_magnetic_atom": -132}, {"order": "parallel spins", "energy_meV_per_magnetic_atom": 0}]}, "ground_state": {"method": "r²SCAN", "program": "dft", "energy_above_hull_meV_per_atom": 80}, "notes_on_the_results": {"notes": ["By their coarse meshes of k-points, the list's energies can be several meV off.", "Spins are opposed in all of the Mn–Rh pairs at 2.92 Å.", "This is the lowest state found from 14 collinear starts. The list's distances and energies, per Mn or Rh atom, are from rougher runs with fewer k-points, on the structure relaxed from parallel spins. With the two compared states relaxed and with the full k-points, this state lies 199 meV per Mn or Rh atom below parallel spins. The list leaves out further states, from −131 up.", "Without a U, the gap in r²SCAN of a compound with moments on an open d shell can be several times too narrow.", "The ground state leaves out spin–orbit coupling, which is strong on Rh, and can change or remove the moments, and with them the order and any gap."]}}